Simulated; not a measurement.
{"formula": "SiC", "crystal": "4H-SiC", "space_group": "P6_3mc", "property": "how much a point defect lowers the lattice thermal conductivity", "of": {"defect": "Ni on C's site", "site": "2a (0, 0, 0.1874)", "charge": 2, "unpaired_electrons": 0, "guest's_distance_from_that_site_in_r²SCAN_Å": 1.32, "masses_amu": {"Ni": 58.7, "C": 12.0}, "1e20_per_cm3_as_percent_of_the_atoms": 0.1}, "series": ["Defects on C's site in 4H-SiC, at a charge of +2, as scatterers of heat", "Ni on C's site in 4H-SiC, at each charge, as a scatterer of heat", "Ni on C's site in different crystals, at a charge of +2, as a scatterer of heat"], "method": {"programs": "VASP 6.6.1 for the forces, phono3py 4.13 for three-phonon scattering and the Boltzmann equation, FourPhonon 1.3 for four-phonon scattering, and our own scripts for the sum over the three lowest branches, isotope scattering (by Tamura's formula), relaxations, force constants and T-matrix", "steps": ["The defect's spin and starting structure were taken from a separate search of ours in VASP, among several structures. By that search's energies in r²SCAN, set against HSE06's band edges, this is its stable charge for Fermi levels from 0 to 1.52 eV above the valence-band top, in a gap of 3.14 eV.", "It was relaxed in r²SCAN in supercells of 72 and 256 sites, and from r²SCAN's structure in HSE06 and in PBEsol in 72, each at that method's own lattice constants, in a uniform background charge. Since one k-point can distort a defect in the small supercell, r²SCAN relaxed it there with 3 symmetric ones, and the force that one alone then leaves was taken out of the other two methods' relaxations. Its distances and stretching constants are given for the large supercell in r²SCAN, and for the small one in the other two.", "In each of those, force constants were calculated for the guest and its first neighbours, and for any far-moved or spin-bearing atoms and their neighbours, by moves of ±0.02 Å, with symmetry used for equivalent atoms. In r²SCAN's small supercell that was done for the nearest 21 atoms, out to about the second neighbours, and every method takes the outer ones' part from there. HSE06 and PBEsol take the change from the small supercell to the large one from r²SCAN. Further out, to about 8 Å, the change in the force constants comes from the defect's strain and the pure crystal's third-order constants.", "Each phonon's rate of scattering is the T-matrix's, which holds to all orders for one defect in an endless crystal (after Mingo and others, 2010). It's averaged over the defect's orientations, multiplied by the concentration, and added to the phonon's other rates. A rate that is given for a frequency is a weighted mean over the phonons within about 12% of it, each scaled to it as the fourth power (or within about 20% and as the square, for the pure crystal's). So near a sharp resonance it can be far from the rate at that very frequency. Mass and bonds interfere, so their separate parts don't add up to the whole. A resonance here is a frequency at which one scattering channel's phase shift rises through an odd multiple of π/2, where that channel scatters as strongly as it can. It may be sharp or very broad, and is counted only if the shift goes on by at least 0.1π before it falls back. The shifts are found with the crystal's spectrum smoothed over about 0.2% of its highest frequency, so a resonance that needs a sharper feature of that spectrum, such as a flat band's edge, isn't counted. In 200 tests on coarser grids of frequencies and wavevectors, 96% gave the same result within 3%. In the others the lowest resonance moved by up to 60%, or was found on only one grid.", "The pure crystal was relaxed in each method, at 0 K and with no thermal expansion. HSE06's was relaxed in r²SCAN with the hybrid's change in the forces and stress added, as found in a supercell of 72 atoms.", "Its harmonic force constants come from moving each atom by ±0.02 Å, in r²SCAN in a supercell of 256 atoms. HSE06's and PBEsol's are those, plus the method's own difference from r²SCAN in 72 atoms. Each supercell has one k-point, away from Γ, and a cutoff of 420 eV. The dipoles' long-range part has VASP's Born charges in PBEsol, and the electronic permittivity in r²SCAN from our DFT code. It's multiplied by 1.02 in HSE06 and 0.92 in PBEsol, as fitted to their distant force constants.", "Its third- and fourth-order constants were fitted to the forces in small, randomly shaken supercells, in r²SCAN and in PBEsol. HSE06 has no fit of its own. It takes r²SCAN's, with the third order multiplied by 1.03, the ratio of the two methods' cubic forces in one shaken supercell.", "The conductivity is the lattice's alone, with three-phonon, four-phonon and natural isotope scattering, and is a mean over directions unless one is named. Relaxation times were summed over a mesh of 3,703 wavevectors, except in the three lowest branches, which our own script summed over 6,000 distinct ones that crowd towards Γ. There the three- and four-phonon rates are interpolated, with the three-phonon ones near Γ calculated on meshes two and four times as fine. For longer waves than were calculated, both are taken to fall as the square of the frequency. What the full solution of the Boltzmann equation adds to the relaxation times' result was taken from a mesh of 1,125 wavevectors, and the tunnelling between branches was added."], "known_error": "This method missed our pass mark against measurements at 300 K. For 11 impurities that give few free carriers, r²SCAN's added thermal resistivity is typically off by a factor of 1.6, either way, where the mark was 1.5. The worst three are off by 2.5 to 3, and the conductivity itself typically by 22%. Of 21 pairs of their samples that differ clearly, 15 are in the right order. A twelfth impurity gave no result. It's much worse for dopants that give free carriers. For five in Si, 3C-SiC and GaN, the measured added resistivity is typically four times r²SCAN's, and can be far more, probably because the carriers' own scattering is left out. So these values aren't those of a crystal with that many free carriers. The change in the force constants is cut off beyond the nearest atoms, in every method alike. Against r²SCAN's own forces for a frozen sound wave, on ten dopants, that put the bonds' part of the scattering off by about 10% in the middle of the acoustic band, and by a typical factor of 1.5 (2.7 at worst) at the lowest frequencies tested, either way. Against published calculations of 12 defects, r²SCAN's added resistivity is within 40% for nine. For three shallow dopants it's about two to four times smaller than theirs, which we haven't explained."}, "results": {"r²SCAN": {"mean_conductivity_at_300_K_without_free_carriers_W_per_m_K": {"pure": 412, "1e17 per cm³": 409, "1e18 per cm³": 386, "1e19 per cm³": 282, "1e20 per cm³": 125, "1e21 per cm³": 41.8}, "defects_per_cm3_that_lower_it_by": {"a tenth": 1.8e+18, "half": 2.9e+19}, "with_1e20_defects_per_cm3": {"fall_at_300_K_percent": 70, "added_thermal_resistivity_at_300_K_m_K_per_kW": 5.6, "conductivity_at_300_K_with_part_of_the_scattering_W_per_m_K": {"the change of mass alone": 216, "the change of the bonds alone": 153}, "other_conductivities_W_per_m_K": {"across c, at 300 K": {"pure": 438, "with_defects": 126}, "along c, at 300 K": {"pure": 360, "with_defects": 124}, "at 200 K": {"pure": 898, "with_defects": 194}, "at 400 K": {"pure": 260, "with_defects": 97.4}, "at 600 K": {"pure": 150, "with_defects": 71.4}, "with boundaries that limit free paths to 20 nm, at 300 K": {"pure": 32.1, "with_defects": 22.2}, "with boundaries that limit free paths to 100 nm, at 300 K": {"pure": 93.8, "with_defects": 41.4}, "with boundaries that limit free paths to 1000 nm, at 300 K": {"pure": 233, "with_defects": 62.5}}, "below_which_half_of_the_heat_is_carried_by_relaxation_times_at_300_K": {"frequency_THz": {"pure": 5.1}, "free_path_nm": {"pure": 700}}, "mean_scattering_rates_of_phonons_at_300_K_per_ns": {"2 THz": {"by_the_defects": 1.4, "by_their_mass_alone": 0.22, "by_their_bonds_alone": 0.74, "in_the_pure_crystal": 1.9}, "3 THz": {"by_the_defects": 86, "by_their_mass_alone": 1.3, "by_their_bonds_alone": 7.1, "in_the_pure_crystal": 6.6}, "4 THz": {"by_the_defects": 60, "by_their_mass_alone": 5.6, "by_their_bonds_alone": 99, "in_the_pure_crystal": 6.6}, "6 THz": {"by_the_defects": 220, "by_their_mass_alone": 76, "by_their_bonds_alone": 71, "in_the_pure_crystal": 22}, "8 THz": {"by_the_defects": 160, "by_their_mass_alone": 130, "by_their_bonds_alone": 140, "in_the_pure_crystal": 30}, "12 THz": {"by_the_defects": 150, "by_their_mass_alone": 53, "by_their_bonds_alone": 140, "in_the_pure_crystal": 100}}}, "lowest_resonance": {"frequency_THz": 3.3}, "the_guest's_neighbours": [{"to": "2 Si", "distance_Å": 2.12, "stretching_constant_eV_per_Å2": 11.0}, {"to": "1 Si", "distance_Å": 2.13, "stretching_constant_eV_per_Å2": 10.1}, {"to": "3 C", "distance_Å": 2.15, "stretching_constant_eV_per_Å2": 3.6}, {"to": "1 Si", "distance_Å": 3.31, "stretching_constant_eV_per_Å2": -1.8}], "C's_neighbours_in_the_pure_crystal": [{"to": "4 Si", "distance_Å": 1.89, "stretching_constant_eV_per_Å2": 10.1}], "principal_stiffnesses_against_moving_that_atom_alone_eV_per_Å2": {"Ni": [9.8, 17.8, 18.4], "C in the pure crystal": [25.3, 25.3, 25.5]}}, "HSE06": {"mean_conductivity_at_300_K_without_free_carriers_W_per_m_K": {"pure": 454, "1e17 per cm³": 450, "1e18 per cm³": 420, "1e19 per cm³": 298, "1e20 per cm³": 132, "1e21 per cm³": 45.0}, "defects_per_cm3_that_lower_it_by": {"a tenth": 1.4e+18, "half": 2.5e+19}, "with_1e20_defects_per_cm3": {"fall_at_300_K_percent": 71, "added_thermal_resistivity_at_300_K_m_K_per_kW": 5.3, "conductivity_at_300_K_with_part_of_the_scattering_W_per_m_K": {"the change of mass alone": 230, "the change of the bonds alone": 162}, "other_conductivities_W_per_m_K": {"across c, at 300 K": {"pure": 482, "with_defects": 133}, "along c, at 300 K": {"pure": 396, "with_defects": 131}, "at 200 K": {"pure": 973, "with_defects": 205}, "at 400 K": {"pure": 287, "with_defects": 103}, "at 600 K": {"pure": 165, "with_defects": 75.2}, "with boundaries that limit free paths to 20 nm, at 300 K": {"pure": 33.0, "with_defects": 22.8}, "with boundaries that limit free paths to 100 nm, at 300 K": {"pure": 98.2, "with_defects": 42.4}, "with boundaries that limit free paths to 1000 nm, at 300 K": {"pure": 251, "with_defects": 64.1}}, "below_which_half_of_the_heat_is_carried_by_relaxation_times_at_300_K": {"frequency_THz": {"pure": 5.1}, "free_path_nm": {"pure": 820}}, "mean_scattering_rates_of_phonons_at_300_K_per_ns": {"2 THz": {"by_the_defects": 1.2, "by_their_mass_alone": 0.22, "by_their_bonds_alone": 0.66, "in_the_pure_crystal": 1.8}, "3 THz": {"by_the_defects": 40, "by_their_mass_alone": 1.3, "by_their_bonds_alone": 6.0, "in_the_pure_crystal": 6.0}, "4 THz": {"by_the_defects": 97, "by_their_mass_alone": 5.6, "by_their_bonds_alone": 76, "in_the_pure_crystal": 5.9}, "6 THz": {"by_the_defects": 210, "by_their_mass_alone": 76, "by_their_bonds_alone": 86, "in_the_pure_crystal": 20}, "8 THz": {"by_the_defects": 160, "by_their_mass_alone": 120, "by_their_bonds_alone": 140, "in_the_pure_crystal": 30}, "12 THz": {"by_the_defects": 160, "by_their_mass_alone": 52, "by_their_bonds_alone": 140, "in_the_pure_crystal": 91}}}, "lowest_resonance": {"frequency_THz": 3.5}, "the_guest's_neighbours": [{"to": "1 C"}, {"to": "2 Si", "stretching_constant_eV_per_Å2": 10.8}, {"to": "1 Si", "distance_Å": 2.13, "stretching_constant_eV_per_Å2": 9.6}, {"to": "2 C", "distance_Å": 2.14, "stretching_constant_eV_per_Å2": 3.8}, {"to": "1 Si", "distance_Å": 3.33, "stretching_constant_eV_per_Å2": -1.7}], "C's_neighbours_in_the_pure_crystal": [{"to": "4 Si", "distance_Å": 1.88, "stretching_constant_eV_per_Å2": 10.6}], "principal_stiffnesses_against_moving_that_atom_alone_eV_per_Å2": {"Ni": [10.4, 17.3, 17.8], "C in the pure crystal": [26.1, 26.1, 26.2]}}, "PBEsol": {"mean_conductivity_at_300_K_without_free_carriers_W_per_m_K": {"pure": 415, "1e17 per cm³": 411, "1e18 per cm³": 384, "1e19 per cm³": 272, "1e20 per cm³": 119, "1e21 per cm³": 40.0}, "defects_per_cm3_that_lower_it_by": {"a tenth": 1.5e+18, "half": 2.5e+19}, "with_1e20_defects_per_cm3": {"fall_at_300_K_percent": 71, "added_thermal_resistivity_at_300_K_m_K_per_kW": 6.0, "conductivity_at_300_K_with_part_of_the_scattering_W_per_m_K": {"the change of mass alone": 212, "the change of the bonds alone": 144}, "other_conductivities_W_per_m_K": {"across c, at 300 K": {"pure": 440, "with_defects": 119}, "along c, at 300 K": {"pure": 363, "with_defects": 118}, "at 200 K": {"pure": 888, "with_defects": 181}, "at 400 K": {"pure": 262, "with_defects": 92.9}, "at 600 K": {"pure": 151, "with_defects": 68.2}, "with boundaries that limit free paths to 20 nm, at 300 K": {"pure": 31.6, "with_defects": 21.8}, "with boundaries that limit free paths to 100 nm, at 300 K": {"pure": 92.0, "with_defects": 40.0}, "with boundaries that limit free paths to 1000 nm, at 300 K": {"pure": 230, "with_defects": 59.8}}, "below_which_half_of_the_heat_is_carried_by_relaxation_times_at_300_K": {"frequency_THz": {"pure": 4.9}, "free_path_nm": {"pure": 850}}, "mean_scattering_rates_of_phonons_at_300_K_per_ns": {"2 THz": {"by_the_defects": 1.9, "by_their_mass_alone": 0.25, "by_their_bonds_alone": 0.93, "in_the_pure_crystal": 2.2}, "3 THz": {"by_the_defects": 190, "by_their_mass_alone": 1.6, "by_their_bonds_alone": 9.7, "in_the_pure_crystal": 6.0}, "4 THz": {"by_the_defects": 50, "by_their_mass_alone": 6.9, "by_their_bonds_alone": 150, "in_the_pure_crystal": 5.8}, "6 THz": {"by_the_defects": 180, "by_their_mass_alone": 100, "by_their_bonds_alone": 100, "in_the_pure_crystal": 23}, "8 THz": {"by_the_defects": 160, "by_their_mass_alone": 93, "by_their_bonds_alone": 130, "in_the_pure_crystal": 35}, "12 THz": {"by_the_defects": 160, "by_their_mass_alone": 50, "by_their_bonds_alone": 140, "in_the_pure_crystal": 100}}}, "lowest_resonance": {"frequency_THz": 3.2}, "the_guest's_neighbours": [{"to": "1 C"}, {"to": "2 C", "distance_Å": 2.12, "stretching_constant_eV_per_Å2": 3.9}, {"to": "2 Si", "distance_Å": 2.13, "stretching_constant_eV_per_Å2": 10.3}, {"to": "1 Si", "distance_Å": 2.14, "stretching_constant_eV_per_Å2": 9.2}, {"to": "1 Si", "distance_Å": 3.38, "stretching_constant_eV_per_Å2": -1.4}], "C's_neighbours_in_the_pure_crystal": [{"to": "4 Si", "distance_Å": 1.89, "stretching_constant_eV_per_Å2": 10.2}], "principal_stiffnesses_against_moving_that_atom_alone_eV_per_Å2": {"Ni": [8.9, 17.0, 17.5], "C in the pure crystal": [24.3, 24.3, 24.3]}}}, "structure": {"host": {"cell_in_Å": {"r²SCAN": {"a": 3.076, "c": 10.071}, "HSE06": {"a": 3.069, "c": 10.048}, "PBEsol": {"a": 3.079, "c": 10.08}}, "sites_in_r²SCAN": [["Si", "2a", 0.0, 0.0, 0.0], ["Si", "2b", 0.3333, 0.6667, 0.25], ["C", "2a", 0.0, 0.0, 0.1874], ["C", "2b", 0.3333, 0.6667, 0.4381]], "starting_structure": "a calculated one from the Alexandria database"}, "the_guest's_place_in_r²SCAN_as_fractions_of_the_cell": [0.468, 0.234, 0.143], "nearby_atoms_in_r²SCAN_in_Å_from_the_guest_with_x_along_a_and_y_in_the_plane_of_a_and_b": [["Ni", 0.0, 0.0, 0.0], ["Si", -1.14, 1.34, 1.19], ["Si", 0.59, -1.65, 1.18], ["Si", -1.14, -0.66, -1.68], ["C", 0.47, 0.27, -2.07], ["C", 2.01, -0.61, 0.44], ["C", 0.48, 2.05, 0.44], ["Si", 2.04, -0.65, -1.48], ["Si", 0.46, 2.09, -1.48], ["Si", 2.04, 1.18, 1.12], ["Si", -2.7, -1.56, 1.11]]}, "notes": {"on all the methods": ["These values are for this defect alone, spread at random, with no clusters or precipitates. The higher concentrations may be far more than the crystal can dissolve.", "A charged defect comes with free carriers or with other defects that balance its charge, and their own scattering is left out, as is any heat that carriers conduct. For a shallow dopant, the free carriers can scatter more than the dopant does.", "The charge's pull on the ions is included only within the supercell. In 16 tests in r²SCAN, carrying it on to 11 Å by Coulomb's law typically raised the added resistivity by about 10% (from −4 to +21%), so it's probably a little low here, unless other charges screen that pull. The rates at the lowest frequencies typically rose by half, and at most nearly threefold, while some others fell. In 56 more tests it moved the lowest resonance by over 10% in about a tenth, and at most by a factor of two.", "In r²SCAN the guest has moved 1.3 Å off the site of the C that it replaces, so it isn't a plain substitution, and is more like an interstitial beside a vacancy.", "Spin–orbit coupling is left out.", "In r²SCAN, the added resistivity at 1e20 per cm³ changes by 4.2% without the finest mesh of wavevectors, by relaxation times, and by 0.64% if the second neighbours' own force constants come from the strain alone.", "In the small supercell, one k-point leaves a force of up to 0.19 eV/Å in r²SCAN on the structure that was relaxed with several. So the defect feels its periodic images strongly there, and the other methods' differences from r²SCAN are less sure.", "The pure crystal's own force constants and scattering rates were calculated once beforehand, in 392 core-hours, which the runs below leave out.", "VASP prints its BRMIX warning once in a charged cell's first, rough run, since that starts from neutral atoms' density. That one is harmless."]}, "run_times": ["r²SCAN relaxation in VASP, 2 runs (72 to 256 atoms): 1,137 to 12,179 s each on 32 vCPUs (AMD EPYC).", "r²SCAN relaxation in VASP (72 atoms): 430 s on 16 vCPUs (AMD EPYC).", "r²SCAN force constants in VASP, 2 runs (72 atoms): 382 to 2,273 s each on 16 vCPUs (AMD EPYC).", "the change in the force constants, and the supercell's stability, 4 runs: 1 to 2 s each on 4 vCPUs (AMD EPYC, Intel Xeon).", "r²SCAN force constants in VASP, 6 runs (256 atoms): 4,389 to 9,092 s each on 32 vCPUs (AMD EPYC, Intel Xeon).", "the T-matrix, and the Boltzmann equation in phono3py, 3 runs: 324 to 367 s each on 16 vCPUs (AMD EPYC).", "the scattering's phase shifts, for any resonances, 3 runs: 73 to 78 s each on 16 vCPUs (Intel Xeon).", "HSE06 relaxation in VASP (72 atoms): 513 s on 16 vCPUs (Intel Xeon).", "HSE06 force constants in VASP, 2 runs (72 atoms): 633 to 4,017 s each on 16 vCPUs (AMD EPYC, Intel Xeon).", "PBEsol relaxation in VASP (72 atoms): 95 s on 16 vCPUs (Intel Xeon).", "PBEsol force constants in VASP (72 atoms): 433 s on 16 vCPUs (Intel Xeon)."]}